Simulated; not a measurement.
{"formula": "NaLiH2", "space_group": "R-3m", "property": "spin–orbit splittings at the band edges", "method": {"name": "r²SCAN with spin–orbit coupling", "program": "dft", "known_error": "In our tests on 11 semiconductors with no atom heavier than tellurium, r²SCAN's split-off energies were typically 5% under the measured ones (in Carrier and Wei, arXiv:cond-mat/0403409), while its gaps are usually too narrow, and its spin splittings have had only one test against measurement (Sakano et al., arXiv:1205.3005)."}, "notes": ["The bands, and so the gap, were made self-consistent with spin–orbit coupling, with no atom moved.", "The crystal has an inversion, which with time reversal keeps every level twofold, so no band's spins are split.", "Coordinates of k are in the reciprocal axes of the conventional cell.", "The remaining notes are on the crystal's structure and ground state.", "The gap in r²SCAN is typically 20 to 30% too narrow, by our tests."], "structure": {"cell": {"a": 3.132, "c": 15.423}, "sites": [["Na", "3a", 0, 0, 0], ["Li", "3b", 0, 0, 0.5], ["H", "6c", 0, 0, 0.2406]], "relaxed_in": "r²SCAN", "starting_structure": "a calculated one from the Alexandria database"}, "values": {"r²SCAN_gap_without_the_coupling_eV": 4.7, "r²SCAN_gap_with_the_coupling_eV": 4.7, "valence_top_at": "near k = (0.25, 0.25, 0)", "conduction_bottom_at": "Γ", "valence_spin_splitting_meV": 0, "valence_spin_splitting_coefficient_α_eV_Å": 0, "conduction_spin_splitting_meV": 0, "conduction_spin_splitting_coefficient_α_eV_Å": 0}, "ground_state": {"method": "r²SCAN", "program": "dft", "energy_above_hull_meV_per_atom": 44, "magnetic_order": "none"}, "notes_on_the_results": {"notes": ["Without the coupling, neither edge is a threefold level that lies clear of the other bands, so no split-off energy is given."]}, "run_times": {"this_property": ["r²SCAN+SOC single point with band energies (4 atoms, 256 k-points, with a search for the band edges over many further k-points): 5 s on 4 vCPUs (Intel Xeon)."]}}